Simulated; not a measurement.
{"property": "adsorption energy", "adsorbate": "SiF4", "adsorbate_name": "silicon tetrafluoride", "adsorbate_formula": "F4Si", "surface": "a free monolayer of WS₂", "series": ["Adsorption of the compounds SiX4 on a free monolayer of WS₂, changing the ligands", "Adsorption of SiF4 on layered materials, changing the material"], "definition": "The energy of the slab with one adsorbate, less those of the relaxed clean slab and the free adsorbate, so that a negative one means binding. It has no zero-point, thermal or spin–orbit term.", "method": "Plane-wave PAW DFT, with a dipole correction and Gaussian smearing of 0.01 eV, extrapolated to none. r²SCAN+rVV10 relaxed the slabs at a cutoff of 570 eV with a shifted 2×2 mesh. rev-vdW-DF2, RPBE-D3, HSE06-D3 and ωB97M-V are self-consistent single points on those structures, at 510 eV (570 for ωB97M-V). D3 is the dftd3 library's, with zero damping for RPBE and Becke–Johnson damping for HSE06. The free adsorbate is in a box, at Γ. The DFT code's cutoffs are the middle of a smooth edge, and its single points have its search for lower electronic states. The slab's runs have no spin, and that with the adsorbate was tested for a magnetic state.", "slab": "The sheet has the bulk crystal's lattice, and one atom is held so that it can't drift. Its cell has 32 S and 16 W, and one adsorbate on one side, which is 0.72 per nm².", "search": "The learned potential PET-MAD with D3 and another learned potential proposed poses from 208 starts and 48 further moves. DFT took a few steps in 10 trials, and went on to relax 4. The search was for the whole molecule, and didn't look for its reactions, whose products may lie much lower. Starts were put in contact, so a barrier may lie between the gas and a structure here.", "known_errors": "Against 9 measured energies of hydrocarbons, N₂ and CO on graphite or graphene, r²SCAN+rVV10 passed our check. It missed them by 0.01 eV on average (3% of their mean), and changes between like cases by 0.02 eV (7%). The other methods' errors in the energies were 6% in rev-vdW-DF2 and 6% in RPBE-D3. None of those adsorbates had F or Si, so this case counts as unchecked. In 76 adsorptions of molecules on silicon and, less often, its oxide and nitride, mostly weak ones, the mean differences from our values corrected to CCSD(T) were 8% (0.05 eV) for r²SCAN+rVV10, 10% for rev-vdW-DF2, 12% for ωB97M-V, 15% for RPBE-D3 and 17% for HSE06-D3. In 70 random cases, two searches that were at least as thorough as this one differed by over 0.05 eV in five (by up to 1.2 eV, or about 50%), and in a sixth only one of them found a minimum with the molecule whole. So a lower structure is missed in a few per cent or more. In 25 cases, 1.3 to 2 times the area moved the energy by 0.02 eV on average (1%), and 0.19 at most. In 27 cases on nine crystalline faces, a slab half as thick again moved it by 0.01 eV on average (1%) and 0.08 at most, but on rutile TiO₂(110) the thickness moved it by up to 0.3 eV (12%).", "adsorption_energy_eV": {"r²SCAN+rVV10": -0.25, "rev-vdW-DF2": -0.2, "RPBE-D3": -0.24, "HSE06-D3": -0.34, "ωB97M-V": -0.27}, "agreement": "The 5 functionals agree on the sign. They span 0.14 eV, or 56% of r²SCAN+rVV10's value.", "in_r²SCAN+rVV10": {"geometry": {"about": "A bond here is a distance within 0.4 Å of the sum of two covalent radii, or 0.3 Å with H.", "binding": "No atom of it is within bonding distance of the surface, and it has no ordinary hydrogen bond.", "pair_that_comes_nearest_to_a_bond_ang": {"adsorbate Si to surface S": 3.46}, "height_of_its_lowest_F_over_the_outermost_S_ang": 2.93, "its_most_changed_bonds_free_and_adsorbed_ang": {"Si–F": [[1.559, 1.561], [1.559, 1.561], [1.559, 1.561], [1.559, 1.56]]}, "largest_move_in_the_slab_but_for_H_ang": {"S": 0.01}, "shortest_distance_to_its_periodic_images_ang": 10.12}, "parts_of_the_energy_eV": {"straining_the_slab": 0.0, "straining_the_adsorbate": 0.0, "joining_the_two_in_those_shapes": -0.25}, "rVV10's_term_within_the_whole_eV": -0.18, "bader_charges_e": {"net_on_the_adsorbate's_atoms": -0.03}, "dipole_of_the_free_adsorbate_debye": 0.0, "shift_of_the_vacuum_level_on_adsorption_eV": 0.02, "vibrations": {"about": "Harmonic and unscaled. The slab is fixed. Modes against the surface are rough, and those under 100 cm⁻¹ aren't listed.", "free_per_cm": [1028, 1026, 1025, 790, 381, 380, 380, 260, 259], "adsorbed_per_cm": [1018, 1017, 1017, 785, 378, 378, 369, 261, 261], "change_of_zero_point_energy_on_adsorption_eV": 0.01}, "structure": {"about": "In Å, from the slab's nearest atom, with z along the outward normal.", "cell_ang": [[12.682, 0.0, 0.0], [-6.341, 10.983, 0.0], [0.0, 0.0, 20.0]], "adsorbate": ["Si -0.02 0.02 3.46", "F -0.02 0.03 5.02", "F -0.06 -1.46 2.96", "F -1.27 0.79 2.95", "F 1.28 0.72 2.96"], "nearest_atoms_of_the_slab": ["S 0.00 0.00 0.00", "S -1.58 2.75 0.01", "S -1.59 -2.75 0.01", "S 3.17 0.00 0.01", "S -3.17 0.00 0.01", "S 1.58 2.75 0.01", "S 1.58 -2.75 0.01", "W -1.59 0.92 -1.55", "W 1.59 0.92 -1.55", "W 0.00 -1.83 -1.55"]}}, "orbital_levels_from_the_vacuum_eV": {"about": "A thin slab's edges differ from a thick crystal's, and may be those of either face. An empty level within 1.2 eV of the vacuum is left out.", "r²SCAN+rVV10": {"clean_slab_over_the_whole_zone": {"highest_filled": -5.95, "lowest_empty": -3.98}, "free_adsorbate": {"highest_filled": -11.15}, "clean_slab_on_the_mesh": {"highest_filled": -6.01, "lowest_empty": -3.9}, "with_the_adsorbate_on_the_mesh": {"highest_filled": -6.03, "lowest_empty": -3.92, "shares_of_those_on_the_adsorbate": [0.01, 0.0]}}, "HSE06": {"clean_slab_over_the_whole_zone": {"highest_filled": -6.12, "lowest_empty": -3.79}, "free_adsorbate": {"highest_filled": -12.4}, "clean_slab_on_the_mesh": {"highest_filled": -6.19, "lowest_empty": -3.69}, "with_the_adsorbate_on_the_mesh": {"highest_filled": -6.22, "lowest_empty": -3.72, "shares_of_those_on_the_adsorbate": [0.0, 0.0]}}}, "runs_below": "They are those on the slab with its adsorbate, and any that ran out of memory. The references' had like inputs, and are left out with their warnings. The first steps were stopped after six on purpose, which the DFT code can call a failure.", "run_times": ["relaxations with a learned potential, and not DFT (53 atoms): 17 s on one shared H100.", "search for poses with the learned potential PET-MAD-S 1.6.0 and D3 (53 atoms): 399 s on 16 vCPUs (Intel Xeon).", "r²SCAN+rVV10 first steps from several poses in the DFT code, 3 runs (53 atoms): 548 to 963 s each on 8 vCPUs (Intel Xeon).", "r²SCAN+rVV10 relaxation, 2 runs (53 atoms): 36 to 42 s each on 8 vCPUs (AMD EPYC).", "r²SCAN+rVV10 forces at displaced structures, for vibrations, in the DFT code (53 atoms): 855 s on 8 vCPUs (AMD EPYC).", "r²SCAN+rVV10 single point, 2 runs (53 atoms): 411 to 596 s each on 8 vCPUs (Intel Xeon).", "rev-vdW-DF2 and RPBE single points (53 atoms): 40 s on 8 vCPUs (AMD EPYC).", "HSE06 single point (53 atoms): 531 s on 8 vCPUs (AMD EPYC).", "ωB97M-V single point (53 atoms): 2,170 s on 8 vCPUs (AMD EPYC)."]}